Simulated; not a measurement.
{"formula": "NbFe4Co", "space_group": "F-43m", "property": "orbital make-up of the electronic states", "method": {"name": "r²SCAN, with Löwdin's projections of the states", "program": "our DFT code", "known_error": "In our tests on 61 crystals, our DFT code and VASP agreed within 0.05 eV on a centre and 1 point on a share nine times in ten, but another choice of orbitals often changes a share by 10 to 60% of itself, and typically moves a centre by 0.1 eV, or by 0.3 for an early metal's d and 0.7 for a metal's p."}, "notes": ["Our DFT code projects the states on free atoms' orbitals, made orthogonal by Löwdin's method, and our own script averages over energy, so counts and shares are approximate.", "A shell's centre is the mean energy of the middle 80% of its filled states, over all its element's atoms, and its marks are the means around their 10% and 90% points. Its count includes its share of the bonds, so a formally empty shell has one too.", "Energies are from the Fermi level, and states are counted down to −12 eV, or −17 for Nb 4d. A shell may have gaps between its marks, so its centre is a mean and needn't be a level. Weight in a distant band can pull a mark far out, and the centre too.", "Densities of states are of both spins, and are converged to about 5%, except beside narrow peaks and in dips. Those at the Fermi level are averaged over about 0.1 eV, so beside a steep edge they take in its tail.", "The rest of the states lies in shells that aren't named, such as most elements' outer s, or in no orbital, as between the atoms. Most metals' empty p shells aren't projected on, so their neighbours' counts and shares take in part of that weight.", "The remaining notes are on the crystal's structure and ground state.", "r²SCAN puts the magnetic metals Cr, Fe and Co too low in energy beside many of their compounds, so one that has been made can seem unstable, most of all where that element is among its competing phases.", "r²SCAN can give a metal moments that are too large, or that the real one lacks, and can choose the wrong order."], "structure": {"cell": {"a": 6.713}, "sites": [["Nb", "4a", 0, 0, 0], ["Fe", "16e", 0.6248, 0.6248, 0.6248], ["Co", "4c", 0.25, 0.25, 0.25]], "relaxed_in": "r²SCAN", "starting_structure": "a calculated one from the Alexandria database"}, "values": {"filled_shells": {"Nb 4d": {"electrons_per_atom": 4.4, "centre_eV": -2.77, "lower_mark_eV": -4.9, "upper_mark_eV": -0.8}, "Fe 3d": {"electrons_per_atom": 6.8, "centre_eV": -2.58, "lower_mark_eV": -4.6, "upper_mark_eV": -0.9}, "Co 3d": {"electrons_per_atom": 7.7, "centre_eV": -2.59, "lower_mark_eV": -4.3, "upper_mark_eV": -0.8}}, "states_at_the_fermi_level_per_eV_per_atom": 1.05, "mean_states_per_eV_per_atom_in_ranges_from_the_fermi_level": {"−1.5 to 0 eV": 1.05, "−0.3 to 0 eV": 1.14, "0 to 0.3 eV": 0.79, "0 to 1.5 eV": 0.82}, "shares_at_the_fermi_level_percent": {"Fe 3d": 49, "Co 3d": 30, "Nb 4d": 13, "the rest": 7}, "states_at_the_fermi_level_per_eV_per_atom_of_its_element": {"Nb 4d": 0.84, "Fe 3d": 0.78, "Co 3d": 1.9}}, "ground_state": {"method": "r²SCAN", "program": "our DFT code", "energy_above_hull_meV_per_atom": 155, "magnetic_order": "ferrimagnetic"}, "notes_on_the_results": {"notes": ["Within 1.5 eV of the Fermi level the density of states, per eV and atom and averaged over about 0.1 eV, is highest (2.39) at the lower end of that range. Within 1.5 eV of the Fermi level it is lowest (0.37) at −0.65 eV."]}, "run_times": {"this_property": ["Our DFT code, r²SCAN single point with density of states (6 atoms, 9×9×9 k-mesh, 17×17×17 k-mesh for the density of states, spin-polarised): 2.5 min on 4 vCPUs (Intel Xeon)."]}}